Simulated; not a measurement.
{"formula": "C5H3N3O5", "space_group": "Pna2_1", "property": "Bader charges", "method": {"name": "r²SCAN+rVV10, with Bader's analysis of the density", "program": "our DFT code", "known_error": "In our tests on over 100 crystals, our DFT code's and VASP's mean charges of an element differed by 0.01 e in the median, and by about 0.3 e at most, in perchlorates, where our DFT code's match a calculation with all the electrons."}, "notes": ["Sites are numbered by element in the order of the structure's list, and are given only where an element's atoms differ by 0.05 e or more.", "A Bader charge is not an oxidation state: in a salt it's usually smaller, and in an alloy it also counts how the atoms share the space.", "Our own script averages the atoms' charges, and gives any maximum of the density on a bond between two like atoms of a non-metal or metalloid to those atoms.", "The remaining notes are on the crystal's structure and ground state.", "In a crystal of molecules, the gap in r²SCAN+rVV10 was typically 35 to 45% narrower than by G₀W₀ in our tests."], "values": {"mean_charges_e": {"C": 0.56, "H": 0.32, "O": -0.63, "N": -0.2}, "charges_of_unlike_sites_e": {"C1": 0.6, "C2": 0.37, "C3": 1.48, "C4": 0.06, "C5": 0.29, "H1": 0.54, "H2": 0.21, "H3": 0.23, "O1": -0.5, "O2": -1.22, "O3": -0.48, "O4": -0.5, "O5": -0.46, "N1": -1.31, "N2": 0.34, "N3": 0.36}, "mean_basin_volumes_Å3": {"C": 8.3, "H": 3.8, "O": 15.7, "N": 8.7}}, "structure": {"cell": {"a": 12.254, "b": 9.68, "c": 5.326}, "sites": [["C", "4a", 0.029, 0.2283, 0], ["C", "4a", 0.0998, 0.3384, 0.014], ["C", "4a", 0.1191, 0.1423, 0.6257], ["C", "4a", 0.1845, 0.3528, 0.841], ["C", "4a", 0.1945, 0.2567, 0.6531], ["H", "4a", 0.0121, 0.9448, 0.3176], ["H", "4a", 0.0374, 0.7874, 0.6317], ["H", "4a", 0.2413, 0.4386, 0.8536], ["O", "4a", 0.0131, 0.4082, 0.3709], ["O", "4a", 0.116, 0.054, 0.4602], ["O", "4a", 0.1534, 0.5261, 0.2461], ["O", "4a", 0.1478, 0.8624, 0.0189], ["O", "4a", 0.2178, 0.7043, 0.7817], ["N", "4a", 0.0416, 0.1367, 0.818], ["N", "4a", 0.0877, 0.4314, 0.2224], ["N", "4a", 0.2178, 0.7747, 0.9728]], "relaxed_in": "r²SCAN+rVV10", "starting_structure": "a measured one from the Crystallography Open Database"}, "ground_state": {"method": "r²SCAN+rVV10", "program": "our DFT code", "energy_above_hull_meV_per_atom": 563, "magnetic_order": "none"}, "notes_on_the_results": {"notes": ["The remaining notes are on the crystal's structure and ground state.", "Its volume ends 7% smaller and its cell's c ends 7% shorter than in the measured structure from which it began. The calculation leaves out thermal and zero-point expansion."]}, "run_times": {"this_property": ["Our DFT code, r²SCAN+rVV10 single point with Bader charges (64 atoms, 60 k-points): 52 s on 16 vCPUs (Intel Xeon)."]}}